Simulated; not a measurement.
{"formula": "PdGaSi", "space_group": "F-43m", "property": "plasma frequency and Fermi velocity", "method": {"name": "r²SCAN", "program": "The DFT code and BoltzTraP2 26.3.1", "known_error": "In our tests on 28 metals, its plasma frequencies missed the measured ones by 13% in the median and were mostly too high, most of all in the magnets Fe and FeSn, at 1.7 and 2.6 times the measured."}, "notes": ["BoltzTraP2 interpolated the bands from 145 irreducible k-points. The sums over the Fermi surface are at 300 K, without spin–orbit coupling. The plasma frequency is Drude's, unscreened. All electrons are taken to have one mean free path λ, which isn't calculated. Correlations that make electrons heavier are left out."], "structure": {"cell": {"a": 5.834}, "sites": [["Pd", "4a", 0, 0, 0], ["Ga", "4c", 0.25, 0.25, 0.25], ["Si", "4d", 0.75, 0.75, 0.75]], "relaxed_in": "r²SCAN", "starting_structure": "a calculated one from the Open Quantum Materials Database"}, "values": {"plasma_frequency_eV": 7.44, "rms_fermi_velocity_1e5_m_per_s": 11.1, "resistivity_times_mean_free_path_1e-16_ohm_m2": 10.3}, "ground_state": {"method": "r²SCAN", "program": "dft", "energy_above_hull_meV_per_atom": 122, "magnetic_order": "none"}, "notes_on_the_results": {"notes": ["On their own k-mesh, these sums have 0.28 states per eV and atom at the Fermi level."]}, "run_times": {"this_property": ["r²SCAN single point with band energies, 3 runs (3 atoms, 1,024 k-points): from 6 s (bands at 56 k-points) to 15 s (bands at 320 k-points) on 4 vCPUs (Intel Xeon), summing to 29 s.", "BoltzTraP2, band interpolation and Boltzmann transport, 2 runs (3 atoms, 4 bands): 8 s (56 irreducible k-points) and 9 s (145 irreducible k-points) on 4 vCPUs (AMD EPYC).", "Together these used 3.1 vCPU-minutes."]}}